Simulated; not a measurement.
{"formula": "Rh2Zn2Ge", "space_group": "P4/mbm", "property": "relaxed structure and formation energy", "method": {"name": "r²SCAN", "program": "dft", "known_error": "On alloys and other crystals with few anions or none in our tests, it missed measured formation enthalpies by 0.05 eV per atom and volumes by 1.5% on average. Its competing phases and elements may have used any of our builds. Put on one zero, their energies agreed within 0.13 meV per atom in nine of ten, but about one magnetic run in fifty ended in another state."}, "notes": ["A learned potential took the relaxation's first steps, and DFT finished it. No distortion of lower symmetry was looked for, except any that an order of spins or orbitals brings, so the crystal may be unstable against one.", "The hull is built from a list of measured and predicted phases of these elements, in the same method. Most of those were relaxed by a learned potential and then loosely by DFT, which in a few left the potential's cell as it was.", "In our tests the cohesive energies of 22 transition metals missed by 0.4 eV per atom on average, and a compound carries its elements' errors in proportion.", "The states at the Fermi level are averaged over about 0.1 eV.", "The formation energy is relative to fcc Rh, hcp Zn and diamond Ge.", "Our list of phases has no other structure of this formula, so none was compared."], "values": {"formation_energy_eV_per_atom": -0.39, "energy_above_hull_meV_per_atom": 104, "cohesive_energy_eV_per_atom": 3.93, "band_gap_eV": 0.0, "states_at_fermi_level_per_eV_per_atom": 0.42, "unenhanced_sommerfeld_coefficient_mJ_per_K2_per_mol_of_atoms": 0.98, "density_g_per_cm3": 9.05, "volume_Å3_per_atom": 15.01, "magnetic_order": "none", "dimensions_of_bonding": 3, "is_polar": false, "nearest_neighbours_Å": {"Rh–Ge": 2.36, "Zn–Zn": 2.6}, "neighbours": {"Rh": "2 Ge at 2.36 Å (138° apart), 6 Zn (2 at 2.60 and 4 at 2.70 Å) and 1 Rh at 2.74 Å", "Zn": "1 Zn at 2.60 Å, 6 Rh (2 at 2.60 and 4 at 2.70 Å) and 4 Ge at 3.07 Å", "Ge": "4 Rh at 2.36 Å and 8 Zn at 3.07 Å"}, "shortest_distances_of_other_pairs_Å": {"Ge–Ge": 3.86}, "lowest_mixture_of_other_formulas": [{"formula": "RhZn3", "space_group": "I4/mmm", "share_of_atoms": 0.4, "formation_energy_eV_per_atom": -0.386, "structure_is_from": "Alexandria"}, {"formula": "RhGe", "space_group": "Pnma", "share_of_atoms": 0.3, "formation_energy_eV_per_atom": -0.558, "structure_is_from": "the Materials Project"}, {"formula": "Rh3Zn2Ge", "space_group": "P-3m1", "share_of_atoms": 0.3, "formation_energy_eV_per_atom": -0.575, "structure_is_by_analogy": true}], "energy_above_that_mixture_meV_per_atom": 104}, "structure": {"cell": {"a": 6.237, "c": 3.858}, "sites": [["Rh", "4g", 0.1551, 0.6551, 0], ["Zn", "4h", 0.3527, 0.8527, 0.5], ["Ge", "2a", 0, 0, 0]], "relaxed_in": "r²SCAN", "before_relaxation": {"source": "a calculated one from the Alexandria database", "space_group": "P4/mbm", "cell": {"a": 6.313, "c": 3.89}, "sites": [["Rh", "4g", 0.1547, 0.6547, 0], ["Zn", "4h", 0.3522, 0.8522, 0.5], ["Ge", "2a", 0, 0, 0]]}}, "notes_on_the_results": {"notes": ["No lower state came from starting with parallel spins."]}, "run_times": {"relaxation_and_ground_state": ["The learned potential PET-MAD, first guess at the structure, which DFT may not use (10 atoms): 11 s on 4 vCPUs (AMD EPYC).", "r²SCAN single point, 5 runs (10 atoms): from 11 s (192 k-points, light settings) to 23 s (192 k-points, spin-polarised, light settings) on 4 vCPUs (Intel Xeon), summing to 95 s.", "r²SCAN relaxation (10 atoms, 250 k-points, 5 steps): 28 s on 4 vCPUs (Intel Xeon).", "r²SCAN relaxation (10 atoms, 576 k-points, 4 steps): 8 s on 16 vCPUs (AMD EPYC).", "r²SCAN single point with band energies (10 atoms, 300 k-points, bands at 163 k-points): 9 s on 16 vCPUs (Intel Xeon).", "Together these used 13 vCPU-minutes."]}}